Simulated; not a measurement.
{"formula": "Lu2Sn2O7", "space_group": "Fd-3m", "property": "electric field gradients and quadrupole couplings", "method": {"name": "r²SCAN", "program": "dft", "known_error": "In our tests on 74 crystals, 83 quadrupole couplings of various elements lay typically 10% from the measured ones, and within 25% four times in five, though small ones can be far off."}, "notes": ["The gradients are for atoms at rest. Vzz is the tensor's principal value of largest size. A coupling is the size of eQVzz/h, for the isotope's tabulated quadrupole moment Q (Stone, IAEA, INDC(NDS)-0833, 2021). A site's number counts its element's sites in the structure's order.", "Spin–orbit coupling is left out, which can move the gradients at and beside Lu and Sn. In our tests it moved some heavy elements' by next to nothing, and Bi's in Bi₂Se₃ by over half.", "The remaining notes are on the crystal's structure and ground state.", "The gap in r²SCAN is typically 20 to 30% too narrow, by our tests."], "values": {"sites": {"Lu": {"Vzz_1e21_V_per_m2": -20.3, "asymmetry": 0.0, "isotope": "175Lu", "quadrupole_coupling_size_MHz": 1712, "highest_NQR_line_MHz": 367}, "Sn": {"Vzz_1e21_V_per_m2": 10.8, "asymmetry": 0.0}, "O1": {"Vzz_1e21_V_per_m2": 0.0}, "O2": {"Vzz_1e21_V_per_m2": -5.14, "asymmetry": 0.05, "Vzz_axis": "along ⟨110⟩", "isotope": "17O", "quadrupole_coupling_size_MHz": 3.18, "highest_NQR_line_MHz": 0.954}}}, "structure": {"origin_choice": 2, "cell": {"a": 10.3}, "sites": [["Lu", "16c", 0, 0, 0], ["Sn", "16d", 0.5, 0.5, 0.5], ["O", "8a", 0.125, 0.125, 0.125], ["O", "48f", 0.4098, 0.125, 0.125]], "relaxed_in": "r²SCAN", "starting_structure": "a calculated one from the Materials Project"}, "ground_state": {"method": "r²SCAN", "program": "dft", "energy_above_hull_meV_per_atom": 0, "magnetic_order": "none"}, "notes_on_the_results": {"notes": ["By Löwdin's projections, O2's p orbital along the axis of Vzz holds 1.78 electrons, and the two across it 1.65 each on average. These counts move charge from anions to cations, so they compare only between sites with like neighbours, and to about 0.03 electron. So small an imbalance says little about the gradient."]}, "run_times": {"this_property": ["r²SCAN single point with electric field gradients (22 atoms, 5×5×5 k-mesh): 16 s on 4 vCPUs (AMD EPYC).", "r²SCAN single point (22 atoms, 5×5×5 k-mesh): 25 s on 4 vCPUs (AMD EPYC).", "Together these used 2.7 vCPU-minutes."]}}